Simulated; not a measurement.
{"formula": "ZnS", "space_group": "P3m1", "property": "relaxed structure and formation energy", "method": {"name": "r²SCAN", "program": "dft", "known_error": "On compounds other than oxides and halides in our tests, it missed measured formation enthalpies by 0.06 eV per atom and volumes by 1.6% on average. Its competing phases and elements may have used any of our builds. Put on one zero, their energies agreed within 0.13 meV per atom in nine of ten, but about one magnetic run in fifty ended in another state."}, "notes": ["A learned potential took the relaxation's first steps, and DFT finished it. No distortion of lower symmetry was looked for, except any that an order of spins or orbitals brings, so the crystal may be unstable against one.", "The hull is built from a list of measured and predicted phases of these elements, in the same method. Most of those were relaxed by a learned potential and then loosely by DFT, which in a few left the potential's cell as it was.", "A label such as Zn1 counts that element's sites, in the structure's order.", "The formation energy is relative to hcp Zn and orthorhombic S₈.", "The gap in r²SCAN is typically 20 to 30% too narrow, by our tests."], "values": {"formation_energy_eV_per_atom": -0.981, "energy_above_hull_meV_per_atom": 0, "cohesive_energy_eV_per_atom": 3.19, "band_gap_eV": 2.72, "gap_is_direct": true, "least_direct_gap_eV": 2.72, "density_g_per_cm3": 4.13, "volume_Å3_per_atom": 19.57, "magnetic_order": "none", "dimensions_of_bonding": 3, "is_polar": true, "nearest_neighbours_Å": {"Zn–S": 2.33}, "neighbours": {"Zn1, Zn2, Zn3, Zn4, Zn5, Zn6, Zn7, Zn8, Zn9, Zn10, Zn11, Zn12, Zn13, Zn14, Zn15, Zn16, Zn17, Zn18, Zn19 and Zn20": "4 S at 2.33 to 2.34 Å [ZnS₄ tetrahedron]", "S1, S2, S3, S4, S5, S6, S7, S8, S9, S10, S11, S12, S13, S14, S15, S16, S17, S18, S19 and S20": "4 Zn at 2.33 to 2.34 Å"}, "shortest_distances_of_other_pairs_Å": {"Zn–Zn": 3.81}, "lowest_mixture_of_other_formulas": [{"formula": "ZnS2", "space_group": "Pa-3", "share_of_atoms": 0.75, "formation_energy_eV_per_atom": -0.51, "structure_is_from": "the Materials Project"}, {"formula": "Zn", "share_of_atoms": 0.25}], "energy_above_that_mixture_meV_per_atom": -599}, "measured": ["Measured on ZnS (sphalerite, F-43m): band gap 3.7 eV (0 K).", "Measured on ZnS (zincblende, F-43m): band gap 3.68 eV (300 K).", "Measured on ZnS (zinc blende, F-43m): band gap 3.68 eV (direct, bulk).", "Measured on ZnS (sphalerite, F-43m): band gap 3.6 eV (at Γ).", "Measured on ZnS (phase not stated): band gap 3.6 eV (bulk).", "Measured on ZnS (zincblende, F-43m): band gap 3.54 eV (300 K, direct).", "Measured on ZnS (phase not stated): cohesive energy 615.51 kJ/mol (atomisation enthalpy at 298 K).", "Measured on ZnS (β, F-43m): cohesive energy 3.17 eV per atom (298 K).", "Measured on ZnS (α, wurtzite, P63mc): density 4.08 g/cm³.", "Measured on ZnS (phase not stated): density 4.08 g/cm³ (CVD).", "Measured on ZnS (α, P63mc): density 3.98 g/cm³ (300 K).", "Measured on ZnS (F-43m): formation enthalpy -206.1 kJ/mol.", "Measured on ZnS (sphalerite, F-43m): formation enthalpy -205.98 kJ/mol (298.15 K).", "Measured: volume 19.78 Å³/atom (diffraction)."], "structure": {"cell": {"a": 3.81, "c": 62.266}, "sites": [["Zn", "1a", 0, 0, 0], ["Zn", "1a", 0, 0, 0.1001], ["Zn", "1a", 0, 0, 0.2501], ["Zn", "1a", 0, 0, 0.4001], ["Zn", "1a", 0, 0, 0.55], ["Zn", "1a", 0, 0, 0.6501], ["Zn", "1a", 0, 0, 0.8], ["Zn", "1b", "1/3", "2/3", 0.05], ["Zn", "1b", "1/3", "2/3", 0.2], ["Zn", "1b", "1/3", "2/3", 0.3001], ["Zn", "1b", "1/3", "2/3", 0.45], ["Zn", "1b", "1/3", "2/3", 0.6], ["Zn", "1b", "1/3", "2/3", 0.75], ["Zn", "1b", "1/3", "2/3", 0.9], ["Zn", "1c", "2/3", "1/3", 0.1501], ["Zn", "1c", "2/3", "1/3", 0.3501], ["Zn", "1c", "2/3", "1/3", 0.5], ["Zn", "1c", "2/3", "1/3", 0.7], ["Zn", "1c", "2/3", "1/3", 0.8499], ["Zn", "1c", "2/3", "1/3", 0.95], ["S", "1a", 0, 0, 0.0375], ["S", "1a", 0, 0, 0.1376], ["S", "1a", 0, 0, 0.2876], ["S", "1a", 0, 0, 0.4375], ["S", "1a", 0, 0, 0.5874], ["S", "1a", 0, 0, 0.6875], ["S", "1a", 0, 0, 0.8375], ["S", "1b", "1/3", "2/3", 0.0876], ["S", "1b", "1/3", "2/3", 0.2375], ["S", "1b", "1/3", "2/3", 0.3376], ["S", "1b", "1/3", "2/3", 0.4875], ["S", "1b", "1/3", "2/3", 0.6376], ["S", "1b", "1/3", "2/3", 0.7875], ["S", "1b", "1/3", "2/3", 0.9375], ["S", "1c", "2/3", "1/3", 0.1875], ["S", "1c", "2/3", "1/3", 0.3876], ["S", "1c", "2/3", "1/3", 0.5375], ["S", "1c", "2/3", "1/3", 0.7375], ["S", "1c", "2/3", "1/3", 0.8874], ["S", "1c", "2/3", "1/3", 0.9875]], "relaxed_in": "r²SCAN", "before_relaxation": {"source": "a calculated one from the Materials Project", "space_group": "P3m1", "cell": {"a": 3.807, "c": 62.303}, "sites": [["Zn", "1a", 0, 0, 0], ["Zn", "1a", 0, 0, 0.1], ["Zn", "1a", 0, 0, 0.25], ["Zn", "1a", 0, 0, 0.4], ["Zn", "1a", 0, 0, 0.55], ["Zn", "1a", 0, 0, 0.65], ["Zn", "1a", 0, 0, 0.8], ["Zn", "1b", "1/3", "2/3", 0.05], ["Zn", "1b", "1/3", "2/3", 0.2], ["Zn", "1b", "1/3", "2/3", 0.3], ["Zn", "1b", "1/3", "2/3", 0.45], ["Zn", "1b", "1/3", "2/3", 0.6], ["Zn", "1b", "1/3", "2/3", 0.75], ["Zn", "1b", "1/3", "2/3", 0.9], ["Zn", "1c", "2/3", "1/3", 0.15], ["Zn", "1c", "2/3", "1/3", 0.35], ["Zn", "1c", "2/3", "1/3", 0.5], ["Zn", "1c", "2/3", "1/3", 0.7], ["Zn", "1c", "2/3", "1/3", 0.85], ["Zn", "1c", "2/3", "1/3", 0.95], ["S", "1a", 0, 0, 0.0374], ["S", "1a", 0, 0, 0.1375], ["S", "1a", 0, 0, 0.2875], ["S", "1a", 0, 0, 0.4375], ["S", "1a", 0, 0, 0.5874], ["S", "1a", 0, 0, 0.6875], ["S", "1a", 0, 0, 0.8374], ["S", "1b", "1/3", "2/3", 0.0875], ["S", "1b", "1/3", "2/3", 0.2374], ["S", "1b", "1/3", "2/3", 0.3374], ["S", "1b", "1/3", "2/3", 0.4875], ["S", "1b", "1/3", "2/3", 0.6375], ["S", "1b", "1/3", "2/3", 0.7874], ["S", "1b", "1/3", "2/3", 0.9375], ["S", "1c", "2/3", "1/3", 0.1875], ["S", "1c", "2/3", "1/3", 0.3875], ["S", "1c", "2/3", "1/3", 0.5375], ["S", "1c", "2/3", "1/3", 0.7375], ["S", "1c", "2/3", "1/3", 0.8874], ["S", "1c", "2/3", "1/3", 0.9875]]}}, "notes_on_the_results": {"notes": ["Through its 4 S, each Zn shares corners with 12 Zn (Zn–S–Zn 109 to 110°).", "Another structure of this formula, a measured one (COD 9000107) in space group F-43m, lies 1 meV per atom below the crystal, which counts as a tie, and has nearly the same volume.", "No moments survive from a start with parallel spins.", "The band gap is direct, at Γ."]}, "run_times": {"relaxation_and_ground_state": ["The learned potential PET-MAD, first guess at the structure, which DFT may not use (40 atoms): 16 s on 4 vCPUs (Intel Xeon).", "r²SCAN single point, 2 runs (40 atoms): 14 s (36 k-points, spin-polarised) and 21 s (100 k-points) on 16 vCPUs (AMD EPYC).", "r²SCAN relaxation (40 atoms, 36 k-points, 4 steps): 24 s on 16 vCPUs (AMD EPYC).", "r²SCAN single point with band energies, 2 runs (40 atoms, 36 k-points): 15 s (bands at 8 k-points) and 31 s (bands at 28 k-points) on 16 vCPUs (AMD EPYC).", "Together these used 29 vCPU-minutes."]}}